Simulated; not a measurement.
{"material": "AlN with Si on 6.25% of the cation sites and compensating vacancies on 2.08% of the cation sites, as a (0001) film at 0% biaxial strain", "wanted": "its permittivity, stiffness and piezoelectric constants", "series": ["AlN with 3 X on cation sites and 1 cation vacancy, in a cell of 48 formula units, as a film at 0% strain: the element X changes", "AlN with 3 Si on cation sites and 1 cation vacancy, in a cell of 48 formula units, as a film: the strain changes"], "method": "Plane-wave PAW DFT in our DFT code, at 0 K, in a neutral periodic cell of 48 formula units, Al44Si3N48, with a smooth cutoff centred at 570 eV (510 in HSE06). Structures were searched with the learned potential PET-MAD, and relaxed on the forces of r²SCAN+rVV10. The cations are in one fixed quasi-random arrangement. Vacancies and guest anions are on the lowest sites that a search of the stress-free phase found. The film is a bulk cell with no surfaces, whose plane is held at this strain from the same composition's stress-free wurtzite phase (positive is tensile). Its height is free. Values in r²SCAN, PBEsol and LDA are each relaxed again in that functional, on its own lattice. Gaps are between the last filled and the first empty level on four k-points that include Γ, after a search for lower electronic states, and HSE06's are on the r²SCAN+rVV10 structures. Optical permittivities and Born charges are by perturbation theory, on k-points that our DFT code refines. The ions' harmonic response, the stiffness and the Berry phases are by finite differences on the k-point (¼, ¼, ¼).", "definitions": "Permittivities are relative and at fixed strain, stiffnesses are at fixed field, and piezoelectric constants are the proper ones. All are those of one domain, with no part from moving walls, hopping defects or a change of phase. Axis 3 is c, from a cation to the anion that it bonds along c, and the tensors are averaged about it. d33f = e33/C33 and e31f = e31 − e33·C13/C33 are a clamped film's, kt² = e33²/(e33² + ε₀·ε33·C33), and the sound speed is the longitudinal one at open circuit. Stiffnesses are the slopes of the stress in the strained state, and C13 is that of σ3. The effective polar frequency is that at which one vibration with all the Born charges' strength would give the ions' part of the permittivity. The shifts are means along axis 3, for a field or a strain along it, and linearity is tested only there. Coordinations are Hoppe's effective ones.", "known_errors": ["Mean errors of r²SCAN+rVV10 against measurements at room temperature, with marks that were set beforehand: undoped wurtzites' stiffness, 5% on 15 values (mark 10%); undoped wurtzites' piezoelectric constants, 17% on 6 values (mark 20%); undoped wurtzites' static permittivity, 8% on 5 values (mark 15%); AlScN's stiffness, 5% on 14 values (mark 10%) and 8% on 6 changes with doping (mark 50%); AlScN's piezoelectric constants e, 10% on 11 values (mark 20%) and 22% on 2 changes with doping (mark 50%); AlScN's piezoelectric constants d, 13% on 7 values (mark 30%); d33 in wurtzite alloys other than AlScN, 57% on 4 values (mark 30%), which misses; their gain in d33, 37% on 6 changes with doping (mark 50%); AlN alloys' coupling, 36% on 7 values (mark 30%) and 65% on 2 changes with doping (mark 50%), which misses; AlN alloys' sound speed, 6% on 5 values (mark 7%) and 20% on 3 changes with doping (mark 50%); AlN alloys' static permittivity, 19% on 8 values (mark 20%); wurtzites' optical permittivity, 12% on 11 values (mark 10%) and 37% on 5 changes with doping (mark 50%), which misses.", "For AlN and its alloys alone, the sizes were off by these amounts: static permittivity −35 to +15% (9 values); constants e −13 to +24% (14 values); constants d −22 to +28% (9 values); coupling −4 to +94% (7 values); stiffness −16 to +14% (19 values); optical permittivity −6 to −3% (3 values).", "Most alloys' measured values are films' or resonators', and laboratories differ by up to about half, so that error may not all be the method's. Strained films, GaN's piezoelectric constants and hosts other than AlN, GaN and ZnO weren't checked against measurements.", "Against denser k-meshes, in three alloys, the semilocal permittivities, stiffnesses and e33 moved by 0.2% at most, and the shears' e by under 2%.", "In 8 polar cells VASP, along our DFT code's patterns of shifts, differed on average by 12.6% in the ions' part of ε33, 1.2% in e33 and 0.3% in C33.", "In 12 nitride alloys, the standard deviation between two or three quasi-random arrangements was 0 to 8% in e33, 1 to 12% in d33f and 0 to 5% in ε33."], "phases": {"wurtzite": {"static_permittivity_33": {"r²SCAN+rVV10": 9.31, "r²SCAN": 9.33, "PBEsol": 10.0, "LDA": 9.75}, "static_permittivity_11": {"r²SCAN+rVV10": 7.92, "r²SCAN": 7.94, "PBEsol": 8.45, "LDA": 8.25}, "optical_permittivity_33": {"r²SCAN+rVV10": 4.39, "r²SCAN": 4.37, "PBEsol": 4.78, "LDA": 4.68}, "optical_permittivity_11": {"r²SCAN+rVV10": 4.2, "r²SCAN": 4.19, "PBEsol": 4.56, "LDA": 4.47}, "e33_C_per_m2": {"r²SCAN+rVV10": 1.51, "r²SCAN": 1.46, "PBEsol": 1.6, "LDA": 1.66}, "e31_C_per_m2": {"r²SCAN+rVV10": -0.58, "r²SCAN": -0.56, "PBEsol": -0.62, "LDA": -0.65}, "e15_C_per_m2": {"r²SCAN+rVV10": -0.32, "r²SCAN": -0.31, "PBEsol": -0.35, "LDA": -0.37}, "d33f_pm_per_V": {"r²SCAN+rVV10": 4.04, "r²SCAN": 3.92, "PBEsol": 4.66, "LDA": 4.63}, "e31f_C_per_m2": {"r²SCAN+rVV10": -1.0, "r²SCAN": -0.96, "PBEsol": -1.1, "LDA": -1.15}, "thickness_coupling_kt2_percent": {"r²SCAN+rVV10": 6.9, "r²SCAN": 6.5, "PBEsol": 7.7, "LDA": 8.2}, "C33_GPa": {"r²SCAN+rVV10": 374, "r²SCAN": 374, "PBEsol": 343, "LDA": 359}, "C11_GPa": {"r²SCAN+rVV10": 397, "r²SCAN": 396, "PBEsol": 367, "LDA": 384}, "C12_GPa": {"r²SCAN+rVV10": 136, "r²SCAN": 133, "PBEsol": 131, "LDA": 139}, "C13_GPa": {"r²SCAN+rVV10": 104, "r²SCAN": 102, "PBEsol": 103, "LDA": 109}, "C44_GPa": {"r²SCAN+rVV10": 119, "r²SCAN": 120, "PBEsol": 108, "LDA": 112}, "sound_speed_along_c_km_per_s": {"r²SCAN+rVV10": 11.09, "r²SCAN": 11.08, "PBEsol": 10.71, "LDA": 10.85}, "gap_eV": {"r²SCAN+rVV10": 3.27, "r²SCAN": 3.27, "PBEsol": 2.6, "LDA": 2.87, "HSE06": 4.02}, "lattice_constants_A": {"r²SCAN+rVV10": [3.095, 4.966], "r²SCAN": [3.098, 4.972], "PBEsol": [3.104, 4.976], "LDA": [3.08, 4.937]}, "what_explains_them_in_r²SCAN+rVV10": {"c_over_a": 1.604, "mean_u": 0.3816, "least_and_most_buckling_of_a_column_A": [0.38, 0.69], "volume_per_cation_site_A3": 20.59, "density_g_per_cm3": 3.265, "by_element": {"Al": {"coordination": 4.0, "bond_A": 1.885, "bader_charge_e": 2.5, "born_charge_11_33_e": [2.54, 2.7], "shift_against_N_pm_per_MV_per_cm": 0.22, "shift_against_N_pm_per_percent_of_strain": 0.94}, "Si": {"coordination": 3.9, "bond_A": 1.764, "bader_charge_e": 3.16, "born_charge_11_33_e": [3.08, 3.16], "shift_against_N_pm_per_MV_per_cm": 0.16, "shift_against_N_pm_per_percent_of_strain": 0.72}, "N": {"coordination": 3.9, "bond_A": 1.875, "bader_charge_e": -2.49, "born_charge_11_33_e": [-2.52, -2.67]}}, "mean_stress_in_the_plane_GPa": 0.0, "vacancies'_and_guest_anions'_sites": [{"what": "cation vacancy", "bonded_sites": ["N", "N", "N", "N"], "nearest_dopant_A": 3.1}], "effective_polar_frequency_11_33_per_cm": [670, 616], "ions'_part_of_the_permittivity_33": {"linear": 4.92, "between fields of ±1 MV/cm": 4.92}, "with_the_ions_clamped": {"e33_C_per_m2": -0.43, "C33_GPa": 481}, "ions'_part_of_e33_C_per_m2": {"linear": 1.94, "between strains of ±0.5%": 1.94}}}}, "changes": {"from": "AlN with Si on 6.25% of the cation sites and compensating vacancies on 2.08% of the cation sites, stress-free", "the wurtzite phase's static permittivity along c": {"r²SCAN+rVV10": 0.0, "r²SCAN": 0.0, "PBEsol": 0.0, "LDA": 0.0, "methods_agree_on_the_sign": "too close to tell"}, "the wurtzite phase's e33, in C/m²": {"r²SCAN+rVV10": 0.0, "r²SCAN": 0.0, "PBEsol": 0.0, "LDA": 0.0, "methods_agree_on_the_sign": "too close to tell"}, "the wurtzite phase's d33 with its plane clamped, in pm/V": {"r²SCAN+rVV10": 0.0, "r²SCAN": 0.0, "PBEsol": 0.0, "LDA": 0.01, "methods_agree_on_the_sign": "too close to tell"}, "the wurtzite phase's thickness coupling kt², in %": {"r²SCAN+rVV10": 0.0, "r²SCAN": 0.0, "PBEsol": -0.1, "LDA": 0.1, "methods_agree_on_the_sign": "too close to tell"}, "the wurtzite phase's C33, in GPa": {"r²SCAN+rVV10": 0, "r²SCAN": 0, "PBEsol": 0, "LDA": 0, "methods_agree_on_the_sign": "too close to tell"}}, "r²SCAN+rVV10_structure_of_the_wurtzite_phase": {"cell_A": [[9.285, 0.0, 0.0], [0.0, 10.721, 0.0], [0.0, 0.0, 9.931]], "fractional_positions": {"Al": "0.9999 0.9999 0.0002; 0.1663 0.2499 0.0016; 0.9983 0.1680 0.2519; 0.1669 0.4176 0.2536; 0.0006 0.0015 0.5017; 0.1652 0.2516 0.4995; 0.9993 0.1666 0.7505; 0.1655 0.4157 0.7498; 0.9992 0.4993 0.0001; 0.1666 0.7498 0.9997; 0.9997 0.6650 0.2502; 0.1681 0.9178 0.2498; 0.9959 0.4989 0.4990; 0.1683 0.7477 0.5004; 0.9987 0.6658 0.7493; 0.1659 0.9150 0.7495; 0.3333 0.9999 0.0004; 0.4997 0.2483 0.9994; 0.3359 0.1676 0.2512; 0.5007 0.4189 0.2552; 0.5040 0.2546 0.4997; 0.3324 0.1693 0.7496; 0.3309 0.4994 0.9997; 0.5008 0.7497 0.9980; 0.3335 0.6642 0.2502; 0.5004 0.9164 0.2511; 0.3396 0.4965 0.4987; 0.5005 0.7467 0.4977; 0.3357 0.6655 0.7500; 0.5017 0.9152 0.7484; 0.6666 0.0000 0.0003; 0.8334 0.2509 0.0006; 0.6670 0.1682 0.2510; 0.8323 0.4196 0.2570; 0.6677 0.0010 0.5002; 0.8333 0.2547 0.4985; 0.6686 0.1682 0.7506; 0.8295 0.4169 0.7459; 0.6671 0.5019 0.9912; 0.8318 0.7493 0.9980; 0.8321 0.9156 0.2521; 0.8310 0.7477 0.4970; 0.6648 0.6625 0.7470; 0.8324 0.9150 0.7491", "Si": "0.3333 0.0003 0.5013; 0.5026 0.4179 0.7518; 0.6660 0.6679 0.2524", "N": "0.9997 0.9984 0.1919; 0.1680 0.2494 0.1932; 0.0018 0.1643 0.4416; 0.1679 0.4185 0.4443; 0.0005 0.9985 0.6918; 0.1665 0.2493 0.6904; 0.0004 0.1660 0.9416; 0.1660 0.4157 0.9400; 0.0011 0.5009 0.1894; 0.1672 0.7514 0.1913; 0.0014 0.6694 0.4398; 0.1771 0.9205 0.4451; 0.0002 0.5005 0.6917; 0.1682 0.7483 0.6908; 0.9997 0.6675 0.9407; 0.1678 0.9168 0.9394; 0.3348 0.9996 0.1905; 0.5013 0.2507 0.1881; 0.3337 0.1554 0.4463; 0.4837 0.4063 0.4336; 0.3341 0.0008 0.6812; 0.4999 0.2587 0.6956; 0.3326 0.1651 0.9391; 0.4956 0.4142 0.9341; 0.3331 0.5005 0.1877; 0.5066 0.7468 0.1907; 0.3333 0.6658 0.4406; 0.4887 0.9222 0.4448; 0.3426 0.4947 0.6959; 0.5000 0.7498 0.6880; 0.3336 0.6667 0.9404; 0.4988 0.9169 0.9391; 0.6660 0.9991 0.1922; 0.8319 0.2510 0.1899; 0.6664 0.1653 0.4418; 0.8470 0.4108 0.4369; 0.6655 0.0009 0.6906; 0.8338 0.2487 0.6910; 0.6666 0.1661 0.9404; 0.8344 0.4159 0.9410; 0.6653 0.5119 0.1887; 0.8254 0.7457 0.1904; 0.6650 0.6899 0.4208; 0.8360 0.9181 0.4421; 0.6559 0.4948 0.7166; 0.8312 0.7480 0.6886; 0.6658 0.6700 0.9387; 0.8332 0.9165 0.9408"}}, "run_times": ["one phase's search with PET-MAD, and its r²SCAN+rVV10 relaxations in our DFT code, 2 runs (95 atoms): 412 to 683 s each on 8 vCPUs (AMD EPYC).", "one phase's r²SCAN+rVV10 relaxations in our DFT code as a clamped film, with starts and steps from PET-MAD (95 atoms): 125 s on 8 vCPUs (Intel Xeon).", "r²SCAN+rVV10 relaxations and responses to fields and strains, for 1 phase, in our DFT code (95 atoms): 2,083 s on 16 vCPUs (Intel Xeon).", "the phases relaxed again in r²SCAN, in our DFT code, with steps from PET-MAD (95 atoms): 77 s on 8 vCPUs (Intel Xeon).", "r²SCAN relaxations and responses to fields and strains, for 1 phase, in our DFT code (95 atoms): 432 s on 16 vCPUs (AMD EPYC).", "the phases relaxed again in PBEsol, in our DFT code, with steps from PET-MAD (95 atoms): 98 s on 8 vCPUs (Intel Xeon).", "PBEsol relaxations and responses to fields and strains, for 1 phase, in our DFT code (95 atoms): 485 s on 16 vCPUs (Intel Xeon).", "the phases relaxed again in LDA, in our DFT code, with steps from PET-MAD (95 atoms): 38 s on 8 vCPUs (AMD EPYC).", "LDA relaxations and responses to fields and strains, for 1 phase, in our DFT code (95 atoms): 734 s on 16 vCPUs (Intel Xeon).", "HSE06 single points in our DFT code, with a search for lower electronic states (95 atoms): 77 s on 16 vCPUs (AMD EPYC)."]}